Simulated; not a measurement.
{"formula": "AmBrCl", "space_group": "Pnma", "property": "effective masses", "method": {"name": "r²SCAN+rVV10 without spin–orbit coupling or phonons, as the bare bands' conductivity masses, averaged over each edge's carriers at 300 K", "program": "The DFT code and BoltzTraP2 26.3.1"}, "notes": ["A carrier's mass is the harmonic mean over directions.", "The distance to the next band is the least at one k-point, among the states within 0.1 eV of the edge.", "A density-of-states mass is that of one band with both spins which would hold as many carriers.", "Spin–orbit coupling splits a degenerate valence top, and can make the holes' density-of-states mass lighter.", "The moments are held in their order, which a real crystal may have lost at 300 K. Another order, even of nearly the same energy, can halve or double a heavy mass.", "Values are capped at 50 mₑ. A heavier mass is only rough, and the interpolation's noise can make it far too light.", "In reality an actinide's 5f bands are much changed by spin–orbit coupling and by correlation, which are left out, so the figures for any edge that is made of them are only a rough guide.", "Coordinates of k are in the reciprocal axes of the conventional cell.", "The remaining notes are on the crystal's structure and ground state.", "Nearly all the compounds of Am from which the hull is built are copies of like elements' compounds, so a missing competing phase is likelier than usual.", "In our tests against measurement, r²SCAN bound trivalent americium too weakly, by about 0.8 eV for each Am atom, and tetravalent by 0.4. So it can make americium divalent where it really isn't.", "r²SCAN puts the filled 5f levels of americium too high and the empty ones too low, so the real gap may be much wider than r²SCAN's, as it was by 1.5 to 2 eV in our tests of three dioxides.", "With spin–orbit coupling a gap in r²SCAN+rVV10 is usually too narrow, so it needn't be nearer the real one than the gap without.", "r²SCAN+rVV10 can choose the wrong magnetic order, or give one to a crystal that really has none."], "caution": "Some of these results are doubtful; see the notes after them.", "values": {"electron_mass_mₑ": 0.6, "electron_masses_by_direction_mₑ": {"along a": 0.58, "along c": 0.59, "along b": 0.64}, "electron_density_of_states_mass_mₑ": 0.37, "effective_density_of_conduction_states_at_300_K_per_cm3": 5.7e+18, "conduction_bottom_at": "Γ", "distance_to_the_next_conduction_band_of_its_spin_eV": 0.27, "distance_to_the_conduction_bottom_of_the_other_spin_eV": 0.49, "hole_mass_mₑ": 37, "hole_masses_by_direction_mₑ": {"along b": 24, "along c": 43, "along a": "over 50"}, "hole_density_of_states_mass_mₑ": 16, "effective_density_of_valence_states_at_300_K_per_cm3": 1.6e+21, "valence_top_at": "zone-boundary point k = (0.5, 0, 0)", "distance_to_the_next_valence_band_of_its_spin_eV": 0.0, "distance_to_the_valence_top_of_the_other_spin_eV": "over 3"}, "structure": {"cell": {"a": 7.726, "b": 4.479, "c": 9.019}, "sites": [["Am", "4c", 0.2332, 0.25, 0.1277], ["Br", "4c", 0.4714, 0.25, 0.8325], ["Cl", "4c", 0.3563, 0.25, 0.4347]], "relaxed_in": "r²SCAN+rVV10", "starting_structure": "a guess, made by putting other elements into another crystal's structure, with its cell estimated from like compounds, by learned potentials and a fit to DFT's volumes"}, "ground_state": {"method": "r²SCAN+rVV10", "program": "dft", "energy_above_hull_meV_per_atom": 0, "magnetic_order": "ferromagnetic"}, "notes_on_the_results": {"notes": ["Spin–orbit coupling, which is left out, takes much of r²SCAN+rVV10's gap, so the real masses may be far from these, and even several times lighter.", "Holes, whose edge lies at the zone-boundary point k = (0.5, 0, 0): 24.2 mₑ along b, 43.0 along c and 63 along a, with a harmonic mean of 37.3. Their density-of-states mass, that of one band with both spins which would hold as many carriers as all their valleys do, is 15.7 mₑ. Two bands of one spin meet at the edge, to within 5 meV. The other spin's edge lies about 3.49 eV lower.", "The gap of these bands, 1.06 eV, is well under HSE06's, 2.26, so their edges may be other states than the real ones, or have other shapes.", "A check of the slopes at some points suggests that the interpolation makes the holes about 8% too heavy."], "on_the_method": {"known_error": "We have no test on magnets or on bands as narrow as its holes', whose masses depend strongly on the functional, and whose real carriers often hop as small polarons."}}, "run_times": {"this_property": ["r²SCAN+rVV10 single point with band energies, 6 runs (12 atoms, 144 k-points, spin-polarised): from 27 s (bands at 106 k-points) to 2.2 min (bands at 320 k-points) on 16 vCPUs, summing to 7.5 min.", "BoltzTraP2, band interpolation and Boltzmann transport (12 atoms, 31 bands, 198 irreducible k-points): 7 s on 4 vCPUs (Intel Xeon).", "Together these used 2.0 vCPU-hours."]}}